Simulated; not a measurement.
{"formula": "MnTe", "space_group": "Pnma", "property": "band gap", "method": {"name": "HSE06, without phonons or spin–orbit coupling, but for the values that name the coupling", "program": "dft", "known_error": "In our tests on eight chalcogenides of divalent manganese, HSE06 missed the measured gap by 0.3 eV on average, and was about 1 eV too narrow in the one oxide."}, "notes": ["HSE06's band edges were sought on its k-mesh, at points where the ground state's bands lie at or near their edges, and where its own levels pointed to a narrower gap. So a place that symmetry doesn't fix is usually taken from those bands, and is only rough.", "Excitations within a partly filled d shell can absorb light far below this gap.", "That is with the moments along c, and is only an estimate, since a magnet's band edges may be other states in the two methods.", "Coordinates of k are in the reciprocal axes of the conventional cell.", "The remaining notes are on the crystal's structure and ground state.", "r²SCAN+rVV10 can choose the wrong magnetic order, or give one to a crystal that really has none."], "caution": "The crystal's structure or ground state is in some doubt; see the notes after the results.", "values": {"band_gap_eV": 2.78, "gap_type": "indirect, but nearly direct", "valence_top_at": "Γ", "conduction_bottom_at": "near k = (0, 0.36, 0.5)", "least_direct_gap_eV": 2.8, "least_direct_gap_at": "Γ", "band_gap_with_spin_orbit_eV": 2.64}, "measured": ["Measured on MnTe (hexagonal, P63/mmc): optical gap 1.35 eV (80 K, optical absorption).", "Measured on MnTe (B8, P63/mmc): optical gap 1.3 eV.", "Measured on MnTe (NiAs type, P63/mmc): smallest direct gap 1.3 eV (approximate)."], "structure": {"cell": {"a": 7.043, "b": 4.513, "c": 7.493}, "sites": [["Mn", "4c", 0.1231, 0.25, 0.0955], ["Te", "4c", 0.2387, 0.25, 0.4426]], "relaxed_in": "r²SCAN+rVV10", "starting_structure": "a calculated one from the Materials Project"}, "ground_state": {"method": "r²SCAN+rVV10", "program": "dft", "energy_above_hull_meV_per_atom": 45, "band_gap_eV": 1.81, "band_gap_with_spin_orbit_eV": 1.67, "magnetic_order": "antiferromagnetic"}, "notes_on_the_results": {"notes": ["The gap with spin–orbit coupling is HSE06's, less the 0.14 eV that the coupling takes from the gap in r²SCAN+rVV10 on this structure.", "The remaining notes are on the crystal's structure and ground state.", "The crystal's relaxation moved far from the starting structure.", "The crystal's relaxation began in space group P2_1/m with 8 atoms in the primitive cell, and ended within 0.03 Å of the higher symmetry of space group Pnma.", "The crystal lies 45 meV per atom above another structure of this formula, one from our own calculations in space group P4/nmm.", "Another structure of this formula, a measured one (COD 1537607) in space group P6_3/mmc, lies 33 meV per atom below the crystal."]}, "run_times": {"this_property": ["HSE06 single point with band energies (8 atoms, 45 k-points, bands at 11 k-points, spin-polarised): 91 s on 16 vCPUs (Intel Xeon)."]}}